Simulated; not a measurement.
{"formula": "ErTiSi", "space_group": "P4/nmm", "property": "magnetic ground state among collinear orders", "method": {"name": "r²SCAN", "program": "our DFT code", "known_error": "On metals with no moment on V to Ni or in an f shell in our tests, it told rightly whether a magnet has a net moment or is an antiferromagnet in 4 of 7, gave moments to 7 of 18 that have no magnetic order, and made weak magnets' moments several times too large. Its competing phases and elements may have used one too. Put on one zero, their energies agreed within 0.13 meV per atom in nine of ten, but about one magnetic run in fifty ended in another state."}, "notes": ["The moments are spins alone, and a site's is that within a sphere whose radius is about 0.4 of its atom's shortest bond.", "Er is calculated as trivalent, with its 4f electrons held in the core, so their moment and levels are left out. Its PAW file is pslibrary's, regenerated with an added f projector that was set by agreement with VASP.", "r²SCAN can give a metal moments that are too large, or that the real one lacks, and can choose the wrong order."], "caution": "Some of these results are doubtful; see the notes after them.", "structure": {"origin_choice": 2, "cell": {"a": 3.993, "c": 7.561}, "sites": [["Er", "2c", 0.25, 0.25, 0.3481], ["Ti", "2a", 0.75, 0.25, 0], ["Si", "2c", 0.25, 0.25, 0.7588]], "relaxed_in": "r²SCAN", "starting_structure": "a calculated one from the Materials Project"}, "values": {"magnetic_order_without_4f_moments": "ferromagnetic", "kind_of_order_is_decided_in_this_method": true, "net_moment_without_4f_moments_μB_per_formula_unit": 0.48, "magnetisation_without_4f_moments_T": 0.093, "site_moments_without_4f_moments_μB": {"Er": -0.13, "Ti": 0.67}, "spin_polarisation_at_fermi_level_percent_without_4f_moments": -29, "list_of_orders": [{"order": "parallel spins", "energy_meV_per_magnetic_atom": 0}, {"order": "spins opposed in none of the Ti–Ti pairs at 2.82 Å and half at 7.56 Å", "energy_meV_per_magnetic_atom": 12.7}, {"order": "spins opposed in none of the Ti–Ti pairs at 2.82 Å and all at 7.56 Å", "energy_meV_per_magnetic_atom": 28}, {"order": "spins opposed in 1/4 of the Ti–Ti pairs at 2.82 Å and none at 7.56 Å", "energy_meV_per_magnetic_atom": 31}]}, "measured": ["The measured magnetic order of its Er atoms is antiferromagnetic, at low temperature (quoted by Gupta and Suresh, arXiv:1408.3238, 2014). The calculation holds the 4f electrons of Er in the core, and so leaves out their moments.", "The measured ordered moment of its Er atoms is 8.4 ± 0.5 μB, at 2 K, by neutron diffraction, on a powder (Klosek, thesis, 2002). The calculation holds the 4f electrons of Er in the core, and so leaves out their moments.", "A real order can be non-collinear, or repeat over a longer distance than any of the few arrangements that are calculated.", "An ordered moment that is measured by neutrons includes the orbital part, and in an antiferromagnet is lowered by zero-point fluctuations of the spins, while a calculated one is the spin within a sphere."], "ground_state": {"method": "r²SCAN", "program": "our DFT code", "energy_above_hull_meV_per_atom": 0}, "notes_on_the_results": {"notes": ["By their coarse meshes of k-points, the list's energies can be several meV off.", "The polarisation is averaged over about 0.1 eV, and is negative since it favours the minority spin.", "This is the lowest state found from 12 collinear starts. The list's distances and energies, per Ti, are from rougher runs with fewer k-points, on the structure relaxed from parallel spins. With the two compared states relaxed and with the full k-points, the best other state of short period lies 27 meV per Ti higher. An order that turns over less often, as with two layers up and two down, lies closer to parallel spins, at +13.0 meV per Ti with the full k-points, but isn't counted as the best other state. The list leaves out further states, from +51 up."]}}